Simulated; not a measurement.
{"formula": "YNb2Al4", "space_group": "I4/mmm", "property": "surface energy and work function", "of": {"face": "(1 1 0)", "terminations": ["Al, with 2 Nb at 0.55 Å beneath it as cut", "YAl2, with Al at 1.89 Å beneath it as cut"]}, "method": {"name": "r²SCAN on a slab", "program": "dft", "known_error": "In our r²SCAN tests, work functions were 0.2 eV too low on average and up to 0.7 (37 faces of 16 crystals), and five elements' mean surface energies within 21% of measurement; compounds' are untested."}, "notes": ["The surface stress is rough: in our test on one face of a metal, it went from 0.8 to 1.9 N/m with the mesh and the thickness.", "The slab's two sides differ, so its energy and stress are their means, and any pair of numbers is in the order of the terminations.", "The slab is bare and stoichiometric. A learned potential (PET-OMat) chose its cut and starting positions, from which r²SCAN relaxed it, with its middle held. A reconstruction may have been missed, and no other thickness was tried."], "values": {"mean_surface_energy_J_per_m2": 1.82, "work_function_eV": [4.62, 4.08], "mean_tensile_surface_stress_averaged_over_directions_N_per_m": 2.3, "outer_atoms_move_out_from_slab_middle_A": [{"Al": 0.08}, {"Al": 0.01, "Y": -0.06}]}, "structure": {"cell": {"a": 6.885, "c": 5.473}, "sites": [["Y", "2a", 0, 0, 0], ["Nb", "4d", 0, 0.5, 0.25], ["Al", "8h", 0.3061, 0.3061, 0]], "relaxed_in": "r²SCAN", "starting_structure": "a calculated one, made by putting other elements into a structure from the Materials Project or the Crystallography Open Database and relaxing it with the learned potential PET-OMat", "slab": {"atoms": 21, "thickness_A": 14.6, "surface_cell": {"a": 5.47, "b": 5.59, "gamma": 60.7}}}, "ground_state": {"method": "r²SCAN", "program": "dft", "energy_above_hull_meV_per_atom": 0, "magnetic_order": "none"}, "notes_on_the_results": {"notes": ["The cut breaks 15.0 Nb–Al (2.85 Å), 11.3 Y–Al (2.98 to 3.32 Å) and 7.5 Al–Al (2.67 Å) bonds per nm², for the two new faces together."]}, "run_times": {"this_property": ["The learned potential PET-OMat, first guess at the structure, which DFT may not use (7 atoms): 13 s on 4 vCPUs (AMD EPYC).", "The learned potential PET-OMat, screening and relaxations of candidate slabs, 3 runs (at most 112 atoms): from 37 s (1 face) to 2.9 min (12 faces) on 16 vCPUs, summing to 4.2 min.", "r²SCAN relaxation in a fixed cell (21 atoms, 49 k-points, cell with vacuum, 4 steps): 52 s on 4 vCPUs (Intel Xeon 6975P-C).", "r²SCAN relaxation in a fixed cell, 3 runs (cell with vacuum): from 18 s (28 atoms, 42 k-points, 4 steps) to 67 s (56 atoms, 28 k-points, 6 steps) on 16 vCPUs, summing to 2.1 min.", "r²SCAN single point, 4 runs: from 25 s (7 atoms, 1,600 k-points) to 37 s (21 atoms, 100 k-points, cell with vacuum) on 4 vCPUs, summing to 2.1 min.", "r²SCAN single point, 4 runs: from 25 s (14 atoms, 800 k-points) to 1.7 min (56 atoms, 50 k-points, cell with vacuum) on 16 vCPUs, summing to 3.8 min.", "Together these used 2.9 vCPU-hours.", "These runs were for 4 cuts of its faces together."]}}